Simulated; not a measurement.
{"formula": "SrCdSi", "space_group": "P6_3/mmc", "property": "relaxed structure and formation energy", "method": {"name": "r²SCAN", "program": "dft", "known_error": "On alloys and other crystals with few anions or none in our tests, it missed measured formation enthalpies by 0.05 eV per atom and volumes by 1.5% on average. Its competing phases and elements may have used any of our builds. Put on one zero, their energies agreed within 0.13 meV per atom in nine of ten, but about one magnetic run in fifty ended in another state."}, "notes": ["A learned potential took the relaxation's first steps, and DFT finished it. No distortion of lower symmetry was looked for, except any that an order of spins or orbitals brings, so the crystal may be unstable against one.", "The hull is built from a list of measured and predicted phases of these elements, in the same method. Most of those were relaxed by a learned potential and then loosely by DFT, which in a few left the potential's cell as it was.", "The formation energy is relative to fcc Sr (ferromagnetic in r²SCAN, unlike the real metal; the moments lower that metal by about 8 meV per Sr atom), hcp Cd and diamond Si."], "caution": "Some of these results are doubtful; see the notes after them.", "values": {"formation_energy_eV_per_atom": -0.442, "energy_above_hull_meV_per_atom": 0, "cohesive_energy_eV_per_atom": 2.95, "band_gap_eV": 0.0, "states_at_fermi_level_per_eV_per_atom": 0.07, "unenhanced_sommerfeld_coefficient_mJ_per_K2_per_mol_of_atoms": 0.16, "density_g_per_cm3": 4.76, "volume_Å3_per_atom": 26.54, "magnetic_order": "none", "dimensions_of_bonding": 3, "is_polar": false, "nearest_neighbours_Å": {"Cd–Si": 2.63, "Sr–Cd": 3.44}, "neighbours": {"Sr": "6 Cd at 3.44 Å and 6 Si at 3.44 Å", "Cd": "3 Si at 2.63 Å and 6 Sr at 3.44 Å", "Si": "3 Cd at 2.63 Å and 6 Sr at 3.44 Å"}, "lowest_mixture_of_other_formulas": [{"formula": "Sr2CdSi3", "space_group": "Fddd", "share_of_atoms": 0.667, "formation_energy_eV_per_atom": -0.444, "structure_is_by_analogy": true}, {"formula": "SrCd2", "space_group": "Imma", "share_of_atoms": 0.333, "formation_energy_eV_per_atom": -0.38, "structure_is_from": "the Materials Project"}], "energy_above_that_mixture_meV_per_atom": -19}, "structure": {"cell": {"a": 4.548, "c": 8.889}, "sites": [["Sr", "2a", 0, 0, 0], ["Cd", "2c", "1/3", "2/3", 0.25], ["Si", "2d", "1/3", "2/3", 0.75]], "relaxed_in": "r²SCAN", "before_relaxation": {"source": "a calculated one, made by putting other elements into a structure from the Materials Project or the Crystallography Open Database and relaxing it with the learned potential PET-OMat", "space_group": "P6_3/mmc", "cell": {"a": 4.541, "c": 9.1}, "sites": [["Sr", "2a", 0, 0, 0], ["Cd", "2c", "1/3", "2/3", 0.25], ["Si", "2d", "1/3", "2/3", 0.75]]}}, "notes_on_the_results": {"notes": ["The states at the Fermi level are averaged over about 0.1 eV. Its bands overlap so little that this average may be what gives it most of them, so they and the Sommerfeld coefficient are only rough.", "Another structure of this formula, one built by analogy with a form of BaCdSi, in space group Imma, lies 1 meV per atom above the crystal, which counts as a tie, and its volume is about 2% smaller.", "The relaxed crystal is itself among the listed phases, one built by analogy with a form of SrZnSi.", "No lower state came from starting with parallel spins.", "It has no gap, as the valence and conduction bands overlap, by at least 0.17 eV.", "Its bands, in r²SCAN, touch or overlap only slightly, and that functional can close a real gap."]}, "run_times": {"relaxation_and_ground_state": ["The learned potential PET-MAD, first guess at the structure, which DFT may not use (6 atoms): 12 s on 4 vCPUs (AMD EPYC).", "r²SCAN single point, 5 runs (6 atoms): from 8 s (256 k-points, light settings) to 13 s (726 k-points) on 4 vCPUs (Intel Xeon), summing to 53 s.", "r²SCAN relaxation (6 atoms, 320 k-points, 5 steps): 13 s on 4 vCPUs (Intel Xeon).", "r²SCAN single point with band energies, 3 runs (6 atoms, 405 k-points): from 6 s (bands at 12 k-points) to 15 s (bands at 147 k-points) on 4 vCPUs (Intel Xeon), summing to 34 s.", "r²SCAN single point with band energies (6 atoms, 405 k-points, bands at 373 k-points): 7 s on 16 vCPUs (Intel Xeon).", "Together these used 9.3 vCPU-minutes."]}}